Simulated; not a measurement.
{"formula": "AcCrO3", "space_group": "Pm-3m", "property": "magnetic ordering temperature, exchange couplings and magnons", "method": {"name": "r²SCAN linear response, with a classical Monte Carlo", "program": "The DFT code and UppASD 6.0.2", "known_error": "On insulators it came within a fifth of the measured ordering temperature for 10 of 16 in our first test, but within a quarter for only 3 of 11 in a second, where it gave 0.5 to 5 times the measured one."}, "notes": ["The spins are turned slightly, with all the electrons free to relax, and the energy is mapped on E = −Σ J e·e over pairs of unit vectors, so a positive J favours parallel spins.", "The magnons are from linear spin-wave theory without anisotropy.", "The response is on a k-mesh of 216 points, with 112 empty bands and a smearing of 0.05 eV.", "The response leaves out the U with which the crystal was relaxed.", "The Curie–Weiss temperature is much rougher than an ordering temperature, and can have the wrong sign where couplings compete.", "A coupling's neighbours are the number of such pairs that an atom of its first site has, on average.", "With the same couplings, quantum spins S would have mean-field and Curie–Weiss temperatures (S + 1)/S times as large as these classical ones.", "For Cr, Mn, Fe and Ni, r²SCAN's couplings are about 1.1 to 1.7 times too strong (judging by Alaei et al., arXiv:2504.15764). Classical spins order too low, which partly hides that in the temperature.", "The values leave out spin–orbit coupling.", "The remaining notes are on the crystal's structure and ground state.", "In our tests on oxides, the gap in r²SCAN with a U missed measured ones by 0.5 eV on average, and was about as often too wide as too narrow.", "r²SCAN+U can choose the wrong magnetic order, or give one to a crystal that really has none."], "structure": {"cell": {"a": 3.939}, "sites": [["Cr", "1a", 0, 0, 0], ["Ac", "1b", 0.5, 0.5, 0.5], ["O", "3d", 0.5, 0, 0]], "relaxed_in": "r²SCAN+U (U = 1 eV on Cr)", "starting_structure": "a calculated one from the Materials Project"}, "values": {"neel_temperature_K": 337, "mean_field_temperature_K": 475, "curie_weiss_temperature_K": -530, "model_keeps_the_order": true, "magnon_bandwidth_meV": 84, "fastest_magnon_speed_km_per_s": 29, "mean_spins_with_what_they_induce_μB": {"Cr": 2.93}, "chief_couplings": [{"pair": "Cr–Cr", "distance_Å": 3.94, "neighbours": 6, "spins": "opposed", "J_meV": -21.6}, {"pair": "Cr–Cr", "distance_Å": 5.57, "neighbours": 12, "spins": "parallel", "J_meV": -0.5}, {"pair": "Cr–Cr", "distance_Å": 7.88, "neighbours": 6, "spins": "parallel", "J_meV": -0.09}]}, "ground_state": {"method": "r²SCAN+U", "program": "dft", "energy_above_hull_meV_per_atom": 0, "magnetic_order": "antiferromagnetic"}, "notes_on_the_results": {"notes": ["In this calculation it is an insulator.", "All of one atom's couplings add up to: Cr +123 meV. In such a sum each counts as positive where it favours this order. The model fades them out between 7 and 14 Å, and each sum is of the faded ones, though the chief couplings are given whole. In the model, parallel spins lie 130 meV per spin above this order, with the structure held.", "In the model this order is stable against every small turn, so no spiral, canting or other order lies lower."]}, "run_times": {"this_property": ["r²SCAN single point (10 atoms, 5×5×5 k-mesh, spin-polarised, light settings): 8 s on 4 vCPUs (Intel Xeon).", "r²SCAN single point with exchange couplings (10 atoms, 6×6×6 k-mesh, spin-polarised): 5.2 min on 4 vCPUs (Intel Xeon).", "UppASD, classical Heisenberg Monte Carlo temperature scan with the model's ground state and spin waves (2 spins and 178 couplings per cell, supercells of some thousands of spins): 29 s on 16 vCPUs (AMD EPYC).", "Together these used 29 vCPU-minutes."]}}